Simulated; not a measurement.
{"formula": "CoNiGa3", "space_group": "P2/m", "property": "orbital make-up of the electronic states", "method": {"name": "r²SCAN, with Löwdin's projections of the states", "program": "our DFT code", "known_error": "In our tests on 61 crystals, our DFT code and VASP agreed within 0.05 eV on a centre and 1 point on a share nine times in ten, but another choice of orbitals often changes a share by 10 to 60% of itself, and typically moves a centre by 0.1 eV, or by 0.3 for an early metal's d and 0.7 for a metal's p."}, "notes": ["Our DFT code projects the states on free atoms' orbitals, made orthogonal by Löwdin's method, and our own script averages over energy, so counts and shares are approximate.", "A shell's centre is the mean energy of the middle 80% of its filled states, over all its element's atoms, and its marks are the means around their 10% and 90% points. Its count includes its share of the bonds, so a formally empty shell has one too.", "Energies are from the Fermi level, and states are counted down to −12 eV, or −17 for Ga 4s and Ga 4p. A shell may have gaps between its marks, so its centre is a mean and needn't be a level. Weight in a distant band can pull a mark far out, and the centre too.", "Densities of states are of both spins, and are converged to about 5%, except beside narrow peaks and in dips. Those at the Fermi level are averaged over about 0.1 eV, so beside a steep edge they take in its tail.", "The rest of the states lies in shells that aren't named, such as most elements' outer s, or in no orbital, as between the atoms. Most metals' empty p shells aren't projected on, so their neighbours' counts and shares take in part of that weight.", "The remaining notes are on the crystal's structure and ground state.", "r²SCAN puts the magnetic metals Cr, Fe and Co too low in energy beside many of their compounds, so one that has been made can seem unstable, most of all where that element is among its competing phases."], "caution": "The crystal's structure or ground state is in some doubt; see the notes after the results.", "values": {"filled_shells": {"Co 3d": {"electrons_per_atom": 8.0, "centre_eV": -1.98, "lower_mark_eV": -4.0, "upper_mark_eV": -0.8}, "Ni 3d": {"electrons_per_atom": 8.9, "centre_eV": -2.5, "lower_mark_eV": -4.1, "upper_mark_eV": -1.3}, "Ga 4s": {"electrons_per_atom": 1.1, "centre_eV": -7.45, "lower_mark_eV": -10.7, "upper_mark_eV": -3.8}, "Ga 4p": {"electrons_per_atom": 2.2, "centre_eV": -4.48, "lower_mark_eV": -9.2, "upper_mark_eV": -1.3}}, "states_at_the_fermi_level_per_eV_per_atom": 0.4, "mean_states_per_eV_per_atom_in_ranges_from_the_fermi_level": {"−1.5 to 0 eV": 0.63, "−0.3 to 0 eV": 0.36, "0 to 0.3 eV": 0.44, "0 to 1.5 eV": 0.39}, "shares_at_the_fermi_level_percent": {"Co 3d": 41, "Ga 4p": 29, "Ni 3d": 21, "Ga 4s": 4, "the rest": 4}, "states_at_the_fermi_level_per_eV_per_atom_of_its_element": {"Co 3d": 0.82, "Ni 3d": 0.43, "Ga 4s": 0.029, "Ga 4p": 0.19}}, "structure": {"cell": {"a": 6.566, "b": 2.676, "c": 8.164, "beta": 107.04}, "sites": [["Co", "2m", 0.1699, 0, 0.1724], ["Ni", "2m", 0.1959, 0, 0.6793], ["Ga", "2n", 0.1594, 0.5, 0.418], ["Ga", "2n", 0.1666, 0.5, 0.921], ["Ga", "2n", 0.4864, 0.5, 0.2438]], "relaxed_in": "r²SCAN", "starting_structure": "a calculated one from the Alexandria database"}, "ground_state": {"method": "r²SCAN", "program": "our DFT code", "energy_above_hull_meV_per_atom": 51, "magnetic_order": "ferromagnetic", "kind_of_order_is_decided_in_this_method": false}, "notes_on_the_results": {"notes": ["Within 1.5 eV of the Fermi level the density of states, per eV and atom and averaged over about 0.1 eV, is highest (1.14) at the lower end of that range. Within 1.5 eV of the Fermi level it is lowest (0.30) at the upper end of that range.", "The remaining notes are on the crystal's structure and ground state.", "Another structure of this formula, one from Alexandria in space group Imma, lies 17 meV per atom below the crystal.", "The magnetic order is undecided, since the lowest states are too close to rank with confidence. DFT often gives a metal weak moments that the real one lacks, so this one's may not be real."]}, "run_times": {"this_property": ["Our DFT code, r²SCAN single point with density of states (10 atoms, 390 k-points, 2,376-point k-mesh for the density of states, spin-polarised): 69 s on 16 vCPUs (AMD EPYC)."]}}